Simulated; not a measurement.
{"formula": "SrSn", "space_group": "Cmcm", "property": "electric field gradients and quadrupole couplings", "method": {"name": "r²SCAN", "program": "dft", "known_error": "In our tests on 74 crystals, 83 quadrupole couplings of various elements lay typically 10% from the measured ones, and within 25% four times in five, though small ones can be far off."}, "notes": ["The gradients are for atoms at rest. Vzz is the tensor's principal value of largest size. A coupling is the size of eQVzz/h, for the isotope's tabulated quadrupole moment Q (Stone, IAEA, INDC(NDS)-0833, 2021).", "Spin–orbit coupling is left out, which can move the gradients at and beside Sn. In our tests it moved some heavy elements' by next to nothing, and Bi's in Bi₂Se₃ by over half."], "caution": "Some of these results are doubtful; see the notes after them.", "structure": {"cell": {"a": 5.095, "b": 12.083, "c": 4.533}, "sites": [["Sr", "4c", 0, 0.135, 0.25], ["Sn", "4c", 0, 0.4212, 0.25]], "relaxed_in": "r²SCAN", "starting_structure": "a measured one from the Crystallography Open Database"}, "values": {"sites": {"Sr": {"Vzz_1e21_V_per_m2": -1.69, "asymmetry": 0.22, "Vzz_axis": "along c", "isotope": "87Sr", "quadrupole_coupling_size_MHz": 12.4, "highest_NQR_line_MHz": 2.06}, "Sn": {"Vzz_1e21_V_per_m2": -19.4, "asymmetry": 0.53}}}, "ground_state": {"method": "r²SCAN", "program": "dft", "energy_above_hull_meV_per_atom": 0, "magnetic_order": "none"}, "notes_on_the_results": {"notes": ["At Sn, a coarser mesh of k-points may change the gradient by up to a quarter, or by 0.04 × 10²¹ V/m² where it is small."]}, "run_times": {"this_property": ["r²SCAN single point with electric field gradients, 2 runs (4 atoms): 6 s (2,816 k-points) and 11 s (7,448 k-points) on 16 vCPUs (AMD EPYC)."]}}